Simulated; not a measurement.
{"formula": "Sc2Ni3Si4", "space_group": "Cmce", "property": "orbital make-up of the electronic states", "method": {"name": "r²SCAN, with Löwdin's projections of the states", "program": "our DFT code", "known_error": "In our tests on 61 crystals, our DFT code and VASP agreed within 0.05 eV on a centre and 1 point on a share nine times in ten, but another choice of orbitals often changes a share by 10 to 60% of itself, and typically moves a centre by 0.1 eV, or by 0.3 for an early metal's d and 0.7 for a metal's p."}, "notes": ["Our DFT code projects the states on free atoms' orbitals, made orthogonal by Löwdin's method, and our own script averages over energy, so counts and shares are approximate.", "A shell's centre is the mean energy of the middle 80% of its filled states, over all its element's atoms, and its marks are the means around their 10% and 90% points. Its count includes its share of the bonds, so a formally empty shell has one too.", "Energies are from the Fermi level, and states are counted down to −12 eV, or −17 for Sc 3d and Si 3p. A shell may have gaps between its marks, so its centre is a mean and needn't be a level. Weight in a distant band can pull a mark far out, and the centre too.", "Densities of states are of both spins, and are converged to about 5%, except beside narrow peaks and in dips. Those at the Fermi level are averaged over about 0.1 eV, so beside a steep edge they take in its tail.", "The rest of the states lies in shells that aren't named, such as most elements' outer s, or in no orbital, as between the atoms. Most metals' empty p shells aren't projected on, so their neighbours' counts and shares take in part of that weight.", "The d shell of Sc is wide enough to take in part of the neighbours' states, so its weight in the filled states and at the Fermi level can be too high."], "structure": {"cell": {"a": 5.164, "b": 13.71, "c": 6.825}, "sites": [["Sc", "8f", 0, 0.1052, 0.4017], ["Ni", "4a", 0, 0, 0], ["Ni", "8e", 0.25, 0.2677, 0.25], ["Si", "8e", 0.25, 0.4355, 0.25], ["Si", "8f", 0, 0.1791, 0.0191]], "relaxed_in": "r²SCAN", "starting_structure": "a calculated one from the Alexandria database"}, "values": {"filled_shells": {"Sc 3d": {"electrons_per_atom": 2.1, "centre_eV": -2.45, "lower_mark_eV": -6.9, "upper_mark_eV": -0.4}, "Ni 3d": {"electrons_per_atom": 8.9, "centre_eV": -2.72, "lower_mark_eV": -4.4, "upper_mark_eV": -1.3}, "Si 3p": {"electrons_per_atom": 3.0, "centre_eV": -4.16, "lower_mark_eV": -8.3, "upper_mark_eV": -1.1}}, "states_at_the_fermi_level_per_eV_per_atom": 0.46, "mean_states_per_eV_per_atom_in_ranges_from_the_fermi_level": {"−1.5 to 0 eV": 0.55, "−0.3 to 0 eV": 0.46, "0 to 0.3 eV": 0.45, "0 to 1.5 eV": 0.37}, "shares_at_the_fermi_level_percent": {"Ni 3d": 34, "Sc 3d": 34, "Si 3p": 22, "the rest": 10}, "states_at_the_fermi_level_per_eV_per_atom_of_its_element": {"Sc 3d": 0.7, "Ni 3d": 0.47, "Si 3p": 0.23}}, "ground_state": {"method": "r²SCAN", "program": "our DFT code", "energy_above_hull_meV_per_atom": 25, "magnetic_order": "none"}, "notes_on_the_results": {"notes": ["Within 1.5 eV of the Fermi level the density of states, per eV and atom and averaged over about 0.1 eV, is highest (0.76) at the lower end of that range. Within 1.5 eV of the Fermi level it is lowest (0.22) at +1.20 eV."]}, "run_times": {"this_property": ["Our DFT code, r²SCAN single point with density of states (18 atoms, 320 k-points, 1,960-point k-mesh for the density of states): 58 s on 16 vCPUs (AMD EPYC)."]}}